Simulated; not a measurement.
{"formula": "NaMgF3", "space_group": "Pnma", "property": "relaxed structure and ground state", "method": {"name": "SCAN", "program": "VASP 6.6.1", "in_general": "The crystal is relaxed with density functional theory in VASP, a plane-wave PAW code, using SCAN, a meta-GGA functional, with spin. DFT starts from a learned potential's guess (PET-MAD or PET-OMat) where that lies near the starting structure, and from the starting structure too where the guess goes far. A few collinear magnetic orders are tried wherever a moment survives, and the relaxation keeps the starting symmetry unless such an order lowers it. All this is at 0 K, for perfectly ordered crystals, without zero-point energy, spin–orbit coupling, a Hubbard U or long-range dispersion forces. VASP gives the energies, forces and stresses, and our own optimiser moves the atoms and the cell, with the stress corrected for the finite cutoff."}, "values": {"volume_Å3_per_atom": 10.89, "density_g_per_cm3": 3.18, "formation_energy_eV_per_atom": -3.554, "band_gap_eV": 8.08, "least_direct_gap_eV": 8.08, "magnetic_order": "none"}, "structure": {"cell": {"a": 5.45, "b": 7.565, "c": 5.28}, "sites": [["Na", "4c", 0.0543, 0.25, 0.4854], ["Mg", "4a", 0, 0, 0], ["F", "4c", 0.4688, 0.25, 0.5965], ["F", "8d", 0.204, 0.5505, 0.701]], "relaxed_in": "SCAN", "starting_structure": "a measured one from the Crystallography Open Database", "before_relaxation": {"space_group": "Pnma", "cell": {"a": 5.489, "b": 7.669, "c": 5.362}, "sites": [["Na", "4c", 0.044, 0.25, 0.4906], ["Mg", "4a", 0, 0, 0], ["F", "4c", 0.4727, 0.25, 0.5863], ["F", "8d", 0.2041, 0.547, 0.703]]}}, "measured": ["Measured at 300 K: a = 5.489 Å, b = 7.669 Å and c = 5.362 Å (Mitchell et al., Physics and Chemistry of Minerals, 2007; COD 9010943). The relaxed volume is 3.5% smaller. In the measured cell, the relaxed fractional coordinates put every atom within 0.07 Å of its measured place."], "notes_on_the_results": {"notes": ["Relaxed NaMgF₃: space group Pnma, 20 atoms in the primitive cell, 10.89 Å³ per atom, 3.18 g/cm³", "Neighbours: Na has 8 F at 2.26 to 2.67 Å [1 more F at 3.11 Å]. Mg has 6 F at 1.97 Å [MgF₆ octahedron]. F1 has 2 Mg at 1.97 Å (148° apart) and 2 Na at 2.26 and 2.33 Å. F2 has 2 Mg at 1.97 Å (149° apart) and 3 Na (1 at 2.29, 1 at 2.50 and 1 at 2.67 Å). The shortest Na–Mg distance is 3.08 Å, Na–Na 3.69 Å and Mg–Mg 3.78 Å.", "Formation energy: −3.554 eV per atom, from bcc Na (space group Im-3m), hcp Mg (space group P6_3/mmc) and F₂ molecules.", "Magnetism: no moments survive from a start with parallel spins.", "Band gap (SCAN): 8.08 eV, direct, at Γ. The valence bands are as high at a point near k = (0.03, 0.3, 0.03), to within 0.01 eV. Here k is in the reciprocal axes of the conventional cell."]}, "run_times": {"this_calculation": ["The learned potential PET-MAD, first guess at the structure, which DFT may not use (20 atoms): 10 s on 4 vCPUs (AMD EPYC).", "VASP, SCAN single point, 2 runs (20 atoms): 2.9 min (24 k-points, spin-polarised, light settings) and 3.8 min (96 k-points) on 4 vCPUs (Intel Xeon).", "The learned potential PET-OMat, finite-difference Hessian to precondition DFT's relaxation (20 atoms): 12 s on 4 vCPUs (AMD EPYC).", "VASP, SCAN relaxation (20 atoms, 24 k-points, 3 steps): 10 min on 16 vCPUs (AMD EPYC).", "VASP, SCAN single point with band energies (20 atoms, 54 k-points, bands at 91 k-points): 6.6 min on 16 vCPUs (AMD EPYC).", "Together these used 4.9 vCPU-hours."]}}